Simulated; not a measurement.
{"formula": "Co(IO3)2", "space_group": "P2_1", "property": "effective masses", "method": {"name": "r²SCAN without spin–orbit coupling or phonons, as the bare bands' conductivity masses, averaged over each edge's carriers at 300 K", "program": "The DFT code and BoltzTraP2 26.3.1", "known_error": "We have no test on magnets or on bands as narrow as its electrons' and holes', whose masses depend strongly on the functional, and whose real carriers often hop as small polarons."}, "notes": ["A carrier's mass is the harmonic mean over directions.", "The distance to the next band is the least at one k-point, among the states within 0.1 eV of the edge.", "A density-of-states mass is that of one band with both spins which would hold as many carriers.", "Spin–orbit coupling on its heavy atoms can change the masses markedly.", "The moments are held in their order, which a real crystal may have lost at 300 K. Another order, even of nearly the same energy, can halve or double a heavy mass.", "Coordinates of k are in the reciprocal axes of the conventional cell.", "The remaining notes are on the crystal's structure and ground state.", "r²SCAN can choose the wrong magnetic order, or give one to a crystal that really has none."], "caution": "Some of these results are doubtful; see the notes after them.", "values": {"electron_mass_mₑ": 4.8, "electron_masses_by_direction_mₑ": {"at 10° from [101]": 3.2, "along b": 5.5, "at 20° from a": 8.0}, "electron_density_of_states_mass_mₑ": 3.4, "effective_density_of_conduction_states_at_300_K_per_cm3": 1.5e+20, "conduction_bottom_at": "zone-boundary point k = (0.5, 0, 0)", "distance_to_the_next_conduction_band_of_its_spin_eV": 0.05, "distance_to_the_conduction_bottom_of_the_other_spin_eV": 0.48, "hole_mass_mₑ": 15, "hole_masses_by_direction_mₑ": {"at 2° from the normal to the bc plane": 8.2, "at 2° from c": 25, "along b": 25}, "hole_density_of_states_mass_mₑ": 9.1, "effective_density_of_valence_states_at_300_K_per_cm3": 6.9e+20, "valence_top_at": "zone-boundary point k = (0.5, 0, 0)", "distance_to_the_next_valence_band_of_its_spin_eV": 0.0, "distance_to_the_valence_top_of_the_other_spin_eV": 0.73}, "structure": {"cell": {"a": 5.505, "b": 5.097, "c": 9.442, "beta": 90.24}, "sites": [["Co", "2a", 0.2333, 0, 0.246], ["I", "2a", 0.2613, 0.4339, 0.5677], ["I", "2a", 0.2678, 0.9118, 0.9009], ["O", "2a", 0.0164, 0.7681, 0.376], ["O", "2a", 0.088, 0.7144, 0.7772], ["O", "2a", 0.1489, 0.7866, 0.0678], ["O", "2a", 0.3384, 0.2192, 0.4198], ["O", "2a", 0.4491, 0.2245, 0.1047], ["O", "2a", 0.4663, 0.2817, 0.6964]], "relaxed_in": "r²SCAN", "starting_structure": "a calculated one from the Materials Project"}, "ground_state": {"method": "r²SCAN", "program": "dft", "energy_above_hull_meV_per_atom": 17, "magnetic_order": "ferromagnetic"}, "notes_on_the_results": {"notes": ["The gap of these bands, 1.61 eV, is well under HSE06's, 3.69, but HSE06 can overstate the gaps of such compounds, so either may be the nearer.", "The remaining notes are on the crystal's structure and ground state.", "Without a U, the gap in r²SCAN of a compound with moments on an open d shell can be several times too narrow."]}, "run_times": {"this_property": ["r²SCAN single point with band energies, 6 runs (18 atoms, 192 k-points, spin-polarised): from 45 s (bands at 1 k-point) to 2.0 min (bands at 320 k-points) on 16 vCPUs (AMD EPYC), summing to 8.1 min.", "BoltzTraP2, band interpolation and Boltzmann transport (18 atoms, 9 bands, 358 irreducible k-points): 6 s on 4 vCPUs (Intel Xeon).", "Together these used 2.2 vCPU-hours."]}}